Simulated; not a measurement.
{"step": "CH3CH2OH* → CH3CHOH* + H*", "covered_by": "C2H5*, 5 in the cell, or 4.9 a nm²", "face": "Ru(0001)", "about": "Part of a network of reactions for the thermal atomic layer deposition of Ru on itself. The slab was cut from the crystal at rev-vdW-DF2's lattice (a = 2.711, c = 4.276 Å), and is 6.4 Å thick, with its lowest 50% of atoms held. In rev-vdW-DF2's tests of this slab with Cl, CO and an adatom, a finer k-mesh than the energies' moved an energy of adsorption by up to 0.01 eV (0.5%), a wider cell (where the site was the same) by 0.01 eV (0.6%), and more held layers by 0.07 eV (3.3%), where the percentages are of those energies' mean size.", "method": "Plane-wave PAW DFT in our DFT code. rev-vdW-DF2 made the structures and vibrations, from starts that learned potentials proposed, and r²SCAN+rVV10, optB88-vdW and RPBE are single points on those structures. optB88-vdW is close kin to rev-vdW-DF2, so their agreement shows little. RPBE has no dispersion, so it binds large fragments too weakly, to the slab and to each other. A star marks what is adsorbed. Energies are electronic, with no zero-point energy unless they say so. PET-MAD ran with D3 dispersion. The slab is Ru64, with its lowest 32 atoms held, in a cell of 1.02 nm² by 25 Å, with a dipole correction. Its k-mesh is 2×2 shifted for structures and 3×3 shifted for energies, which are extrapolated from a Gaussian smearing of 0.2 eV. Each energy had a search for lower electronic states. rev-vdW-DF2's also tested for a magnet, and the other methods have spin only where it found one. In a bond or a structure the slab's atoms are marked (s) and the layer's (l), and z is from the slab's highest atom under the layer alone. Atoms count as bonded within 1.22 times the sum of their covalent radii plus 0.1 Å, and hollows of different stacking aren't told apart. Wavenumbers are with the slab held still, so by the reduced mass the stretch of a bond to one of its atoms is too low, by up to about half where that atom is much the lighter. The layer is held still too, so the stretch of a heavy atom's bond to one of its light atoms can be several times too low. The layer's copies are spectators, and whatever the equation names is added to them. Every structure has that same count, which stay whole on the slab but are arranged anew, and its energy is taken against the layer alone, as its own search arranged it, which needn't be the lowest way. What is added can squeeze the spectators into the rest of a small cell, which can cost more than on a wide face at this coverage. Only a metal atom that is added, bare or in a complex, may bond to spectators, and not if one of its ligands is their like. Any other bond to one counts as another species, and so as another step. Whether such a layer would form, or last at a process's temperature, isn't tested here. Each reactant and product is at its lowest found, in a cell of its own with the whole layer.", "the_layer_alone_in_rev-vdW-DF2": {"copies_by_their_bonds": {"C to 3 Ru; H to 1 Ru": 2, "C to 2 Ru": 1, "C to 3 Ru; H to 1 Ru (×2)": 1, "C to 1 Ru": 1}}, "search": "The learned potential PET-MAD began 18 scans and 40 guesses with the bonds half made, tried tops in 64 further arrangements of the spectators, and refined the lowest. DFT tried 3 of its lowest paths, and a lower one may exist. Moves between sites, of the spectators too, are taken to be faster than the step.", "known_errors": ["Against 15 barriers of small molecules on Ru, Rh, Ir and NiAl, derived from measurements (three are those of functionals that match molecular beams, one of them RPBE), the mean absolute error was 0.41 eV (46% of the mean size) in rev-vdW-DF2, 0.50 (55%) in r²SCAN+rVV10, 0.35 (39%) in optB88-vdW and 0.16 (18%) in RPBE. On average rev-vdW-DF2 put the 7 from the gas 0.56 eV (77%) too low, the 5 splittings on the surface 0.29 eV (31%) too low and the 3 recombinations 0.28 eV (22%) too high. In rev-vdW-DF2, 29 differences between them of over 0.2 eV (0.87 on average) were 58% off, and 86% had the right sign. So rev-vdW-DF2 missed our pass mark (0.2 eV and 25%, with differences under 50% off and 85% right in sign). RPBE met it. Trends between faces are barely tested. No measured case had a halogen, a precursor or a large ligand, or was on Mo or a silicide.", "That check is of clean faces. Among spectators only two values were checked, water's binding among O on Ru and CO's barrier to burning among O on Rh (with 0.44 of a layer, against the measured 0.5), and the mean absolute error was 0.18 eV (20% of the mean size) in rev-vdW-DF2, 0.33 (37%) in r²SCAN+rVV10, 0.18 (21%) in optB88-vdW and 0.27 (30%) in RPBE. These are too few for a pass.", "A lower arrangement may exist. A fragment that is no step's reactant has seldom had such a start.", "Of 161 random states and tops on covered faces, a search twice as long from another seed found one lower by over 0.1 eV for 29 (18%), by 1.12 eV at most, and only a higher one for 25. It found one for 1 of the 2 that had none.", "In 14 random cases with no spin in the narrower cells, VASP's r²SCAN+rVV10 gave the saddles' heights over their two ends within 0.008 eV of this program's on average (1.0% of their mean size), and 0.04 eV at worst."], "outcome": "The top is a saddle that was converged on DFT's forces, with a negative curvature along its mode. DFT relaxations from its two sides gave the structures before and after it. Those could stop at 0.05 eV/Å, so either may be a shelf and no true minimum.", "top_above_the_reactants_eV": {"covered": {"rev-vdW-DF2": 1.13, "r²SCAN+rVV10": 1.13, "optB88-vdW": 1.13, "RPBE": 1.44, "range": "0.31 eV, 26% of their mean size (0.00 eV without RPBE)"}, "clean": {"rev-vdW-DF2": 0.63, "r²SCAN+rVV10": 0.63, "optB88-vdW": 0.75, "RPBE": 0.83}}, "top_above_the_free_molecule_eV": {"covered": {"rev-vdW-DF2": 0.51, "r²SCAN+rVV10": 0.33, "optB88-vdW": 0.43, "RPBE": 1.88, "range": "1.55 eV, 197% of their mean size (0.18 eV without RPBE)", "signs": "agree"}, "clean": {"rev-vdW-DF2": -0.2, "r²SCAN+rVV10": -0.39, "optB88-vdW": -0.12, "RPBE": 0.8}}, "top_above_the_products_eV": {"covered": {"rev-vdW-DF2": 0.86, "r²SCAN+rVV10": 0.98, "optB88-vdW": 0.81, "RPBE": 0.57, "range": "0.41 eV, 51% of their mean size (0.17 eV without RPBE)"}, "clean": {"rev-vdW-DF2": 0.86, "r²SCAN+rVV10": 0.94, "optB88-vdW": 0.82, "RPBE": 0.73}}, "reaction_energy_eV": {"covered": {"rev-vdW-DF2": 0.27, "r²SCAN+rVV10": 0.15, "optB88-vdW": 0.32, "RPBE": 0.86, "range": "0.71 eV, 178% of their mean size (0.17 eV without RPBE)", "signs": "agree"}, "clean": {"rev-vdW-DF2": -0.22, "r²SCAN+rVV10": -0.31, "optB88-vdW": -0.07, "RPBE": 0.09}}, "rise_of_the_top_from_the_clean_face_eV": {"rev-vdW-DF2": 0.71, "r²SCAN+rVV10": 0.72, "optB88-vdW": 0.56, "RPBE": 1.08, "range": "0.52 eV, 68% of their mean size (0.16 eV without RPBE)", "signs": "agree"}, "rates": {"about": "By transition-state theory, at kT/h over the highest in free energy of the top and the two sides, with no tunnelling, diffusion or count of equivalent paths. Where two fragments meet, a constant is per site, and is to be multiplied by both coverages. The adsorbate's atoms vibrate harmonically on a rigid slab, with imaginary modes and those under 50 cm⁻¹ raised to that, which understates the entropy of what is loosely bound. They leave out the layer's own vibrations and the entropy of its arrangements.", "°C": [200, 300, 400], "forward": {"rev-vdW-DF2_zero_point_change_to_the_top_eV": -0.16, "rev-vdW-DF2_prefactor_over_the_top_at_300_°C_per_s": "2.0e+12", "log10_rate_constant_per_s": {"rev-vdW-DF2": [1.9, 3.7, 5.1], "r²SCAN+rVV10": [1.9, 3.7, 5.1], "optB88-vdW": [1.9, 3.8, 5.1], "RPBE": [-1.4, 1.1, 2.8], "range": [3.3, 2.7, 2.3], "range_without_RPBE": [0.0, 0.1, 0.0]}}, "backward": {"rev-vdW-DF2_zero_point_change_to_the_top_eV": -0.04, "rev-vdW-DF2_prefactor_over_the_top_at_300_°C_per_s": "2.1e+13", "log10_rate_constant_per_s": {"rev-vdW-DF2": [4.6, 6.2, 7.3], "r²SCAN+rVV10": [3.2, 5.1, 6.4], "optB88-vdW": [5.1, 6.6, 7.6], "RPBE": [7.6, 8.7, 9.4], "range": [4.4, 3.6, 3.0], "range_without_RPBE": [1.9, 1.5, 1.2]}}, "from_the_gas": {"about": "Of an ideal gas that is trapped at every collision, and then either leaves or takes this step, on 15 sites a nm². It assumes a free way to where the path begins, which may be a ready hole in the layer, so the real chance may be orders of magnitude lower.", "collisions_per_site_and_s_at_10_Pa": [12000.0, 11000.0, 10000.0], "log10_chance_per_collision_if_the_way_in_is_free": {"rev-vdW-DF2": [-9.2, -8.3, -7.6], "r²SCAN+rVV10": [-7.3, -6.8, -6.3], "optB88-vdW": [-8.4, -7.6, -7.1], "RPBE": [-23.8, -20.3, -17.9], "range": [16.5, 13.5, 11.6], "range_without_RPBE": [1.9, 1.5, 1.3]}}}, "in_rev-vdW-DF2": {"apart": {"CH3CH2OH*": "O to 1 Ru", "CH3CHOH*": "C to 1 Ru; O to 1 Ru", "H*": "H to 3 Ru"}, "along_the_path": {"before": {"eV_against_the_top_on_the_structures_mesh": -0.83, "parting_C5–H6_Å": 1.11, "bonded": "O to 1 Ru"}, "top": {"eV_against_the_top_on_the_structures_mesh": 0.0, "parting_C5–H6_Å": 1.56, "bonded": "C to 1 Ru; H to 1 Ru; O to 1 Ru"}, "after": {"eV_against_the_top_on_the_structures_mesh": -0.78, "parting_C5–H6_Å": 2.63, "bonded": "C to 1 Ru; H to 3 Ru; O to 1 Ru"}}, "at_the_top": {"bonds_to_the_slab_Å": {"C5–Ru(s)": [2.32], "H6–Ru(s)": [1.66], "O8–Ru(s)": [2.27]}, "own_bonds_Å": {"C1–H2": 1.1, "C1–H3": 1.1, "C1–H4": 1.1, "C1–C5": 1.52, "C5–H7": 1.09, "C5–O8": 1.46, "O8–H9": 0.98}, "bader_charge_e": -0.14, "bader_charges_e": {"C1": 0.02, "H2": 0.02, "H3": -0.0, "H4": 0.01, "C5": 0.28, "H6": -0.04, "H7": 0.06, "O8": -1.04, "H9": 0.55}, "work_function_eV": {"the_layer_alone": 3.69, "with_it": 3.56}, "wavenumbers_cm-1": "928i 120 136 162 218 260 265 368 437 468 475 793 910 998 1018 1082 1217 1323 1351 1424 1433 1922 2930 2992 3014 3053 3469", "to_the_nearest_spectators_Å": ["H7–H(l) 2.03", "H7–H(l) 2.09", "H9–H(l) 2.14"], "structure_Å": "C1 0.00 0.00 3.55; H2 0.41 -1.01 3.67; H3 0.84 0.71 3.61; H4 -0.68 0.20 4.40; C5 -0.78 0.11 2.25; H6 0.52 -0.26 1.45; H7 -1.62 -0.58 2.27; O8 -1.37 1.43 2.15; H9 -0.66 2.10 2.27; Ru(s) -0.33 -0.47 0.05; Ru(s) -1.69 1.85 -0.06; H(l) -3.57 -0.23 1.82; H(l) -3.10 -1.83 3.05; H(l) -1.23 4.04 2.98"}}, "notes": ["In RPBE the reactant lies above the free molecule at this structure, so barriers and rates from that state mean little there."], "run_times": ["a search for a fragment's layers with the learned potential PET-MAD (141 atoms): 2,943 s on 16 vCPUs (AMD EPYC).", "anneals by molecular dynamics, and relaxations with a learned potential, and not DFT (99 atoms): 108 s on one shared H100.", "relaxations with a learned potential, and not DFT (99 atoms): 2 s on one shared H100.", "rev-vdW-DF2 relaxation of a slab in our DFT code, 5 runs (99 atoms): 84 to 169 s each on 16 vCPUs (AMD EPYC).", "rev-vdW-DF2 single point on a slab in our DFT code, with a search for lower electronic states, 3 runs (99 to 108 atoms): 53 to 278 s each on 16 vCPUs (AMD EPYC, Intel Xeon).", "a search for a fragment's poses with the learned potential PET-MAD (73 atoms): 153 s on 16 vCPUs (AMD EPYC).", "a search for a step's saddles with the learned potential PET-MAD, 2 runs (73 to 108 atoms): 851 to 1,475 s each on 16 vCPUs (AMD EPYC).", "a search for a fragment's poses among spectators with the learned potential PET-MAD (108 atoms): 558 s on 16 vCPUs (AMD EPYC).", "rev-vdW-DF2 search for a saddle and its ends in our DFT code, with the learned potential PET-MAD choosing the steps (108 atoms): 2,945 s on 16 vCPUs (Intel Xeon).", "r²SCAN+rVV10 single point on a slab in our DFT code, with a search for lower electronic states, 2 runs (99 to 108 atoms): 129 to 181 s each on 16 vCPUs (AMD EPYC).", "optB88-vdW single point on a slab in our DFT code, with a search for lower electronic states, 2 runs (99 to 108 atoms): 46 to 55 s each on 16 vCPUs (AMD EPYC).", "RPBE single point on a slab in our DFT code, with a search for lower electronic states, 2 runs (99 to 108 atoms): 39 to 94 s each on 16 vCPUs (AMD EPYC, Intel Xeon).", "rev-vdW-DF2 force constants of an adsorbate by finite differences in our DFT code, 2 runs (108 atoms): 415 to 439 s each on 16 vCPUs (AMD EPYC)."]}